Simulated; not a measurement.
{"formula": "Sr3In2P4", "space_group": "Pnnm", "property": "point defect", "of": {"defect": "La on Sr's site", "site": ["Sr", "2a", 0, 0, 0]}, "method": {"name": "r²SCAN+rVV10 supercell at one k-point, searched from several starting structures in PBEsol, corrected for its size, and set against HSE06's band edges", "program": "VASP 6.6.1, with our DFT code for the band edges and the permittivity, and pydefect 0.10.1 for the correction"}, "notes": ["Charges from +1 to −1 were calculated, in a supercell of 72 atoms whose images lie 11.0 Å apart. There, at one mean-value k-point, away from Γ, VASP relaxed eleven defect structures with PBEsol, and then, with r²SCAN+rVV10, the best at each charge that the defect held. A relaxation stops, often at its first step in the second functional, once it is predicted to gain under 4 meV more in the first or 8 meV in the second, and that gain is counted. One that runs out of steps may have up to 50 meV left. The size correction (after Kumagai and Oba) uses a static permittivity of 14.8 to 17.5 by axis. Of two sites it is on the one that is lowest at a charge of +1, by 0.27 eV in PBEsol. Its other charges were started only there, and on another site its levels may differ.", "Where La has a partly filled d or f shell, its levels are less sure, since r²SCAN misplaces such a shell.", "Only the nearest neighbours are listed, so longer bonds may be left out."], "caution": "Some of these results are doubtful; see the notes after them.", "structure": {"cell": {"a": 6.849, "b": 16.289, "c": 4.297}, "sites": [["Sr", "2a", 0, 0, 0], ["Sr", "4g", 0.2883, 0.1985, 0], ["In", "4g", 0.1341, 0.4146, 0], ["P", "4g", 0.2388, 0.5676, 0], ["P", "4g", 0.2453, 0.8339, 0]], "relaxed_in": "r²SCAN+rVV10", "starting_structure": "a calculated one from the Materials Project"}, "values": {"host_band_gap_eV": 1.33, "stable_charges": [1, 0], "transition_levels": [{"charges": "+1/0", "above_valence_band_eV": 1.32, "below_conduction_band_eV": 0.01, "kind": "shallow donor"}], "formation_energy_with_fermi_level_at_valence_band_top_eV": {"+1": -0.51, "0": 0.81}, "formation_energy_with_fermi_level_in_mid_gap_eV": 0.16, "growth_for_these_energies": {"favours_the_defect": "most", "chemical_potentials_from_elements_at_0_K_eV": {"La": -2.62, "Sr": -1.65}, "in_equilibrium_with": ["solid SrIn₂P₂ from the Materials Project", "solid LaP from the Materials Project"]}}, "ground_state": {"method": "r²SCAN+rVV10", "program": "our DFT code", "energy_above_hull_meV_per_atom": 0, "magnetic_order": "none"}, "notes_on_the_results": {"notes": ["Aligned by the mean electrostatic potential, HSE06's valence-band top lies 0.27 eV below r²SCAN+rVV10's, and its conduction-band bottom 0.09 eV above r²SCAN+rVV10's, whose gap is 0.97 eV with the supercell's settings. Unless it is said below, a deep level stays put while those edges move, so its depth changes by that edge's shift.", "The level (+1/0) is shallow: no deeper state of its electron was found by a search that began in PBEsol, and a hydrogen-like model with a calculated band mass of 0.2 free-electron masses binds it by roughly 0.011 eV.", "At a charge of +1, it has 6 P at 2.95 to 3.09 Å and 4 In at 3.59 Å, where Sr had 6 P at 3.01 to 3.18 Å and 4 In at 3.58 Å.", "With the Fermi level at the valence-band top, the formation energy is 2.93 eV at a charge of −1. By these runs that charge is never stable, and in a larger cell the defect may not keep it.", "With the Fermi level less than 0.51 eV above the valence-band top its energy is below zero, so it would form until it had pushed the Fermi level back.", "The remaining notes are on the crystal's structure and ground state.", "Learned potentials relaxed some other structures of this formula and put them higher, and DFT didn't calculate them, so one may still be lower.", "At its size, the gap in r²SCAN+rVV10 is typically 20 to 40% too narrow, by our tests, and can be under half the real one."], "on_the_method": {"known_error": "Twenty donors' levels were 0.15 eV from measured ones on average, but the seven deeper than 0.1 eV were 0.4 off and the worst 1.4; formation energies were 0.5 eV off for Schottky and Frenkel pairs, nearly all in halides, and a like calculation of neutral oxygen vacancies was 0.8 eV off."}}, "run_times": {"this_property": ["Our DFT code, r²SCAN single point, 2 runs (18 atoms): 14 s (24 k-points) and 25 s (84 k-points) on 4 vCPUs (AMD EPYC).", "Our DFT code, r²SCAN single point with band energies (18 atoms, 24 k-points, bands at 44 k-points): 10 s on 16 vCPUs (AMD EPYC).", "Our DFT code, r²SCAN single point with band energies (18 atoms, 24 k-points, bands at 4 k-points): 10 s on 4 vCPUs (AMD EPYC).", "Our DFT code, HSE06 single point (18 atoms, 30 k-points): 86 s on 32 vCPUs (AMD EPYC).", "Our DFT code, r²SCAN single point with band energies (18 atoms, 64 k-points, bands at 4 k-points): 21 s on 4 vCPUs (AMD EPYC).", "Our DFT code, r²SCAN DFPT Γ-point phonons, permittivity and Born charges with their ground state (18 atoms, 48 k-points, 234-point k-mesh for the density and further k-points of its own for the field's response): 3.0 min on 16 vCPUs (AMD EPYC).", "pydefect, finite-size charge corrections, 17 runs: 2 to 3 s each on 4 vCPUs (AMD EPYC), summing to 41 s.", "Its runs, timed or not, include those on the perfect crystal, and any on an element, but not those behind its hull of competing phases."]}}